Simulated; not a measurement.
{"material": "monolayer arsenene on HfN(100)", "family": "contacts to monolayer semiconductors", "design": {"channel": "arsenene", "contact": "HfN", "face": null}, "system": "monolayer arsenene on HfN(100)", "channel": "arsenene", "contact": "HfN", "contact_structure": "rock salt", "contact_face": "(100)", "method": "One unstrained sheet on a slab of the contact, relaxed in r²SCAN+rVV10 by our DFT code, with 0.1 eV of Gaussian smearing, from a structure that the learned potential PET-MAD had chosen and relaxed. The free sheet's HSE06 band edges, with spin–orbit shifts from r²SCAN in VASP, are placed by the electrostatic potential at the sheet's innermost atoms. The values are the cells' weighted mean.", "check_against_measurements": {"summary": "Against published spectra of 18 monolayers on clean conductors (such as those of Bruix et al.), hole barriers were 0.20 eV off (root mean square, and 0.64 at worst), and the change from one channel to another 0.13 eV off, while three monolayer transistors' electron barriers (Xing et al. and Liu et al.) were 0.16 to 0.63 eV under the calculated ones. The change from one contact to another is much less sure: in those spectra it was 0.23 eV off, no better than predicting no change (0.20), and in devices, mostly of thicker flakes that were calculated as one sheet, it was 0.34 eV off against 0.42, a gain that rests on one laboratory's series, with only 5 of 14 large calculated changes measured at half their size or more. One more measured contact gave no result, as its relaxation didn't settle. A later comparison, with one spectrum each of MoSSe, WSSe, PtTe₂, phosphorene, arsenene and PbI₂ (such as that of Sakano et al.), was worse: their hole barriers were 0.38 eV off (0.73 for phosphorene), and a change of channel 0.41 eV, against 0.73 for predicting none. Beyond those, only the dichalcogenides of Mo and W, PtSe₂, InSe and GaSe were compared. The other properties, the metallic compounds and most of the other contacts weren't.", "properties": {"electron barrier": {"bar": "missed, with an error of 0.23 eV in a change of contact in spectra, against 0.20 for predicting no change, though it met the bar in devices and, over all the spectra, for a change of channel", "least_change_taken_as_resolved": "0.45 eV"}, "hole barrier": {"bar": "missed, with an error of 0.23 eV in a change of contact in spectra, against 0.20 for predicting no change, though it met the bar in devices and, over all the spectra, for a change of channel", "least_change_taken_as_resolved": "0.45 eV"}}, "failed": {"a barrier's change between two contacts, against spectra": "an error in a change of 0.23 eV, against a bar of 0.40 and 0.20 for predicting no change, though it beat that against devices"}}, "limits": "This is an ideal, clean and static contact to an undoped sheet, unlike a metal that is evaporated straight onto one. The free sheet's edges are moved rigidly, which leaves out the contact's screening of the gap and the mixing of their states. Barriers read from transistors can be far lower. Only pure Fe, Co and Ni have spin, and no charge density wave is looked for, though a contact's free top layer can relax into one. The sheet can shift one thin slab's work function by up to about 0.3 eV.", "caution": "Some of these results are doubtful; see the notes after them.", "definitions": "The electron barrier is the sheet's conduction edge less the Fermi level, and the hole barrier the Fermi level less its valence edge. The spacing is between the two facing planes of atoms. The work of separation parts the two without letting either relax.", "free_sheet": {"structure": "buckled honeycomb", "lattice_A": [3.559, 3.559], "ionisation_energy_eV": 5.683, "electron_affinity_eV": 3.578}, "values": {"electron_barrier_eV": 0.45, "hole_barrier_eV": 1.655, "work_function_of_slab_underside_eV": 2.302, "vacuum_level_change_on_adding_sheet_eV": 1.619, "rigid_work_of_separation_J_per_m2": 1.838, "spacing_between_outer_planes_A": 2.826}, "cells": [{"contact_thickness": "4 planes", "contact_strains": [0.0221, -0.0344], "area_A2": 120.69, "weight": 0.5, "values": {"electron_barrier_eV": 0.574, "hole_barrier_eV": 1.531, "work_function_of_slab_underside_eV": 2.285, "vacuum_level_change_on_adding_sheet_eV": 1.747, "rigid_work_of_separation_J_per_m2": 2.055, "spacing_between_outer_planes_A": 2.794}, "largest_force_eV_per_A": 0.029, "structure_from_learned_potential": {"cell_A": [[-1.78, 9.248, 0.0], [-12.458, -3.083, 0.0], [0.0, 0.0, 25.658]], "symbols": ["As", "As", "As", "As", "As", "As", "As", "As", "As", "As", "As", "As", "As", "As", "As", "As", "As", "As", "As", "As", "As", "As", "Hf", "Hf", "Hf", "Hf", "Hf", "Hf", "Hf", "Hf", "Hf", "Hf", "Hf", "Hf", "N", "N", "N", "N", "N", "N", "N", "N", "N", "N", "N", "N", "Hf", "Hf", "Hf", "Hf", "Hf", "Hf", "Hf", "Hf", "Hf", "Hf", "Hf", "Hf", "N", "N", "N", "N", "N", "N", "N", "N", "N", "N", "N", "N", "Hf", "Hf", "Hf", "Hf", "Hf", "Hf", "Hf", "Hf", "Hf", "Hf", "Hf", "Hf", "N", "N", "N", "N", "N", "N", "N", "N", "N", "N", "N", "N", "Hf", "Hf", "Hf", "Hf", "Hf", "Hf", "Hf", "Hf", "Hf", "Hf", "Hf", "Hf", "N", "N", "N", "N", "N", "N", "N", "N", "N", "N", "N", "N"], "positions_A": [[-17.007, 4.8, 16.808], [-15.256, 5.676, 18.295], [-18.553, 7.958, 16.884], [-16.904, 8.794, 18.511], [-13.476, 4.48, 17.036], [-11.644, 5.551, 18.287], [-15.087, 7.866, 17.058], [-13.24, 8.615, 18.462], [-16.892, 10.881, 17.16], [-15.168, 11.848, 18.658], [-9.994, 4.421, 16.853], [-8.208, 5.647, 18.127], [-11.551, 7.591, 16.871], [-9.773, 8.684, 18.185], [-13.407, 10.722, 17.193], [-11.463, 11.754, 18.351], [-6.433, 4.653, 16.793], [-4.676, 5.804, 18.195], [-8.029, 7.72, 16.784], [-6.318, 8.888, 18.134], [-9.714, 10.744, 16.839], [-8.0, 11.906, 18.216], [-10.506, 3.892, 13.869], [-7.384, 4.627, 13.852], [-4.283, 5.374, 13.801], [-1.17, 6.181, 13.836], [-9.954, 0.786, 13.816], [-6.854, 1.523, 13.843], [-3.735, 2.274, 13.865], [-0.609, 3.073, 13.837], [-9.35, -2.282, 13.862], [-6.231, -1.544, 13.879], [-3.104, -0.799, 13.864], [0.005, 0.006, 13.806], [-11.213, -1.143, 13.881], [-8.094, -0.379, 13.889], [-4.97, 0.371, 13.9], [-1.858, 1.142, 13.889], [-12.373, 5.027, 13.894], [-9.254, 5.793, 13.896], [-6.138, 6.542, 13.883], [-3.02, 7.313, 13.879], [-11.792, 1.939, 13.896], [-8.68, 2.711, 13.872], [-5.551, 3.451, 13.871], [-2.44, 4.229, 13.893], [-12.384, 5.009, 11.583], [-9.269, 5.78, 11.583], [-6.155, 6.55, 11.583], [-3.04, 7.321, 11.583], [-11.791, 1.927, 11.583], [-8.676, 2.697, 11.583], [-5.562, 3.468, 11.583], [-2.447, 4.238, 11.583], [-11.197, -1.156, 11.583], [-8.083, -0.385, 11.583], [-4.968, 0.385, 11.583], [-1.854, 1.156, 11.583], [-0.593, 3.082, 11.698], [-9.937, 0.771, 11.698], [-6.822, 1.541, 11.698], [-3.708, 2.312, 11.698], [0.0, 0.0, 11.698], [-9.344, -2.312, 11.698], [-6.229, -1.541, 11.698], [-3.114, -0.771, 11.698], [-1.186, 6.165, 11.698], [-10.53, 3.853, 11.698], [-7.416, 4.624, 11.698], [-4.301, 5.394, 11.698], [0.0, 0.0, 9.391], [-9.344, -2.312, 9.391], [-6.229, -1.541, 9.391], [-3.114, -0.771, 9.391], [-1.186, 6.165, 9.391], [-10.53, 3.853, 9.391], [-7.416, 4.624, 9.391], [-4.301, 5.394, 9.391], [-0.593, 3.082, 9.391], [-9.937, 0.771, 9.391], [-6.822, 1.541, 9.391], [-3.708, 2.312, 9.391], [-2.447, 4.238, 9.307], [-11.791, 1.927, 9.307], [-8.676, 2.697, 9.307], [-5.562, 3.468, 9.307], [-1.854, 1.156, 9.307], [-11.197, -1.156, 9.307], [-8.083, -0.385, 9.307], [-4.968, 0.385, 9.307], [-3.04, 7.321, 9.307], [-12.384, 5.009, 9.307], [-9.269, 5.78, 9.307], [-6.155, 6.55, 9.307], [-1.854, 1.156, 7.192], [-11.197, -1.156, 7.192], [-8.083, -0.385, 7.192], [-4.968, 0.385, 7.192], [-3.04, 7.321, 7.192], [-12.384, 5.009, 7.192], [-9.269, 5.78, 7.192], [-6.155, 6.55, 7.192], [-2.447, 4.238, 7.192], [-11.791, 1.927, 7.192], [-8.676, 2.697, 7.192], [-5.562, 3.468, 7.192], [-4.301, 5.394, 7.0], [-1.186, 6.165, 7.0], [-10.53, 3.853, 7.0], [-7.415, 4.624, 7.0], [-3.708, 2.312, 7.0], [-0.593, 3.082, 7.0], [-9.937, 0.771, 7.0], [-6.822, 1.541, 7.0], [-3.114, -0.771, 7.0], [0.0, 0.0, 7.0], [-9.344, -2.312, 7.0], [-6.229, -1.541, 7.0]]}, "structure_after_dft": {"cell_A": [[-1.78, 9.248, 0.0], [-12.458, -3.083, 0.0], [0.0, 0.0, 25.658]], "symbols": ["As", "As", "As", "As", "As", "As", "As", "As", "As", "As", "As", "As", "As", "As", "As", "As", "As", "As", "As", "As", "As", "As", "Hf", "Hf", "Hf", "Hf", "Hf", "Hf", "Hf", "Hf", "Hf", "Hf", "Hf", "Hf", "N", "N", "N", "N", "N", "N", "N", "N", "N", "N", "N", "N", "Hf", "Hf", "Hf", "Hf", "Hf", "Hf", "Hf", "Hf", "Hf", "Hf", "Hf", "Hf", "N", "N", "N", "N", "N", "N", "N", "N", "N", "N", "N", "N", "Hf", "Hf", "Hf", "Hf", "Hf", "Hf", "Hf", "Hf", "Hf", "Hf", "Hf", "Hf", "N", "N", "N", "N", "N", "N", "N", "N", "N", "N", "N", "N", "Hf", "Hf", "Hf", "Hf", "Hf", "Hf", "Hf", "Hf", "Hf", "Hf", "Hf", "Hf", "N", "N", "N", "N", "N", "N", "N", "N", "N", "N", "N", "N"], "positions_A": [[-16.722, 4.97, 16.704], [-14.84, 5.154, 19.01], [-18.447, 8.021, 16.731], [-16.584, 9.184, 17.785], [-13.401, 4.885, 17.076], [-11.442, 5.672, 18.279], [-14.9, 8.022, 16.46], [-13.168, 8.82, 17.941], [-17.029, 11.243, 16.492], [-15.491, 12.372, 18.707], [-9.811, 4.607, 16.79], [-8.019, 5.774, 18.047], [-11.356, 7.652, 16.8], [-9.639, 8.854, 18.081], [-12.911, 10.799, 16.54], [-11.296, 11.835, 18.086], [-6.266, 4.792, 16.69], [-4.481, 5.988, 17.995], [-7.85, 7.883, 16.77], [-6.03, 9.006, 18.025], [-9.452, 10.923, 16.769], [-7.738, 12.089, 18.115], [-10.504, 3.89, 13.965], [-7.379, 4.634, 13.954], [-4.289, 5.365, 13.996], [-1.187, 6.171, 13.978], [-9.948, 0.799, 14.012], [-6.859, 1.541, 13.963], [-3.726, 2.288, 13.951], [-0.574, 3.099, 13.984], [-9.344, -2.269, 13.964], [-6.23, -1.532, 13.944], [-3.116, -0.812, 13.974], [-0.003, 0.008, 13.967], [-11.189, -1.145, 13.858], [-8.088, -0.372, 13.905], [-4.972, 0.367, 13.883], [-1.886, 1.127, 13.834], [-12.376, 5.025, 13.911], [-9.252, 5.807, 13.887], [-6.147, 6.541, 13.874], [-3.02, 7.324, 13.86], [-11.818, 1.95, 13.804], [-8.684, 2.716, 13.876], [-5.561, 3.442, 13.868], [-2.424, 4.197, 13.81], [-12.384, 5.009, 11.625], [-9.269, 5.78, 11.625], [-6.155, 6.55, 11.625], [-3.04, 7.321, 11.625], [-11.791, 1.927, 11.625], [-8.676, 2.697, 11.625], [-5.562, 3.468, 11.625], [-2.447, 4.238, 11.625], [-11.197, -1.156, 11.625], [-8.083, -0.385, 11.625], [-4.968, 0.385, 11.625], [-1.854, 1.156, 11.625], [-0.593, 3.082, 11.77], [-9.937, 0.771, 11.77], [-6.822, 1.541, 11.77], [-3.708, 2.312, 11.77], [0.0, 0.0, 11.77], [-9.344, -2.312, 11.77], [-6.229, -1.541, 11.77], [-3.114, -0.771, 11.77], [-1.186, 6.165, 11.77], [-10.53, 3.853, 11.77], [-7.416, 4.624, 11.77], [-4.301, 5.394, 11.77], [0.0, 0.0, 9.45], [-9.344, -2.312, 9.45], [-6.229, -1.541, 9.45], [-3.114, -0.771, 9.45], [-1.186, 6.165, 9.45], [-10.53, 3.853, 9.45], [-7.416, 4.624, 9.45], [-4.301, 5.394, 9.45], [-0.593, 3.082, 9.45], [-9.937, 0.771, 9.45], [-6.822, 1.541, 9.45], [-3.708, 2.312, 9.45], [-2.447, 4.238, 9.356], [-11.791, 1.927, 9.356], [-8.676, 2.697, 9.356], [-5.562, 3.468, 9.356], [-1.854, 1.156, 9.356], [-11.197, -1.156, 9.356], [-8.083, -0.385, 9.356], [-4.968, 0.385, 9.356], [-3.04, 7.321, 9.356], [-12.384, 5.009, 9.356], [-9.269, 5.78, 9.356], [-6.155, 6.55, 9.356], [-1.854, 1.156, 7.254], [-11.197, -1.156, 7.254], [-8.083, -0.385, 7.254], [-4.968, 0.385, 7.254], [-3.04, 7.321, 7.254], [-12.384, 5.009, 7.254], [-9.269, 5.78, 7.254], [-6.155, 6.55, 7.254], [-2.447, 4.238, 7.254], [-11.791, 1.927, 7.254], [-8.676, 2.697, 7.254], [-5.562, 3.468, 7.254], [-4.301, 5.394, 7.081], [-1.186, 6.165, 7.081], [-10.53, 3.853, 7.081], [-7.415, 4.624, 7.081], [-3.708, 2.312, 7.081], [-0.593, 3.082, 7.081], [-9.937, 0.771, 7.081], [-6.822, 1.541, 7.081], [-3.114, -0.771, 7.081], [0.0, 0.0, 7.081], [-9.344, -2.312, 7.081], [-6.229, -1.541, 7.081]]}}, {"contact_thickness": "5 planes", "contact_strains": [0.0221, -0.0344], "area_A2": 120.69, "weight": 0.5, "values": {"electron_barrier_eV": 0.325, "hole_barrier_eV": 1.779, "work_function_of_slab_underside_eV": 2.32, "vacuum_level_change_on_adding_sheet_eV": 1.491, "rigid_work_of_separation_J_per_m2": 1.62, "spacing_between_outer_planes_A": 2.858}, "largest_force_eV_per_A": 0.01, "structure_from_learned_potential": {"cell_A": [[-1.78, 9.248, 0.0], [-12.458, -3.083, 0.0], [0.0, 0.0, 27.966]], "symbols": ["As", "As", "As", "As", "As", "As", "As", "As", "As", "As", "As", "As", "As", "As", "As", "As", "As", "As", "As", "As", "As", "As", "Hf", "Hf", "Hf", "Hf", "Hf", "Hf", "Hf", "Hf", "Hf", "Hf", "Hf", "Hf", "N", "N", "N", "N", "N", "N", "N", "N", "N", "N", "N", "N", "Hf", "Hf", "Hf", "Hf", "Hf", "Hf", "Hf", "Hf", "Hf", "Hf", "Hf", "Hf", "N", "N", "N", "N", "N", "N", "N", "N", "N", "N", "N", "N", "Hf", "Hf", "Hf", "Hf", "Hf", "Hf", "Hf", "Hf", "Hf", "Hf", "Hf", "Hf", "N", "N", "N", "N", "N", "N", "N", "N", "N", "N", "N", "N", "Hf", "Hf", "Hf", "Hf", "Hf", "Hf", "Hf", "Hf", "Hf", "Hf", "Hf", "Hf", "N", "N", "N", "N", "N", "N", "N", "N", "N", "N", "N", "N", "Hf", "Hf", "Hf", "Hf", "Hf", "Hf", "Hf", "Hf", "Hf", "Hf", "Hf", "Hf", "N", "N", "N", "N", "N", "N", "N", "N", "N", "N", "N", "N"], "positions_A": [[-14.246, 6.181, 19.062], [-12.541, 7.354, 20.415], [-15.922, 9.215, 19.124], [-14.208, 10.372, 20.505], [-10.77, 6.35, 19.093], [-9.015, 7.238, 20.568], [-12.308, 9.508, 19.168], [-10.66, 10.341, 20.797], [-14.416, 12.37, 19.088], [-12.674, 13.532, 20.499], [-7.232, 6.027, 19.329], [-5.4, 7.106, 20.574], [-8.843, 9.43, 19.336], [-7.001, 10.168, 20.75], [-10.652, 12.443, 19.469], [-8.929, 13.409, 20.966], [-3.753, 5.971, 19.139], [-1.966, 7.196, 20.41], [-5.313, 9.144, 19.157], [-3.528, 10.233, 20.463], [-7.172, 12.284, 19.496], [-5.215, 13.307, 20.638], [-10.513, 3.833, 16.077], [-7.399, 4.638, 16.113], [-4.276, 5.436, 16.15], [-1.155, 6.17, 16.129], [-9.965, 0.731, 16.146], [-6.839, 1.53, 16.116], [-3.725, 2.328, 16.092], [-0.627, 3.064, 16.124], [-9.332, -2.341, 16.145], [-6.223, -1.535, 16.082], [-3.121, -0.738, 16.143], [-0.001, -0.001, 16.161], [-11.2, -1.171, 16.197], [-8.088, -0.401, 16.184], [-4.983, 0.4, 16.177], [-1.864, 1.164, 16.187], [-12.367, 5.001, 16.18], [-9.248, 5.77, 16.176], [-6.142, 6.571, 16.191], [-3.024, 7.337, 16.191], [-11.783, 1.908, 16.166], [-8.671, 2.687, 16.191], [-5.562, 3.482, 16.192], [-2.451, 4.254, 16.168], [-12.384, 5.009, 13.887], [-9.269, 5.78, 13.887], [-6.155, 6.55, 13.887], [-3.04, 7.321, 13.887], [-11.791, 1.927, 13.887], [-8.676, 2.697, 13.887], [-5.562, 3.468, 13.887], [-2.447, 4.238, 13.887], [-11.197, -1.156, 13.887], [-8.083, -0.385, 13.887], [-4.968, 0.385, 13.887], [-1.854, 1.156, 13.887], [-0.593, 3.082, 13.953], [-9.937, 0.771, 13.953], [-6.822, 1.541, 13.953], [-3.708, 2.312, 13.953], [0.0, 0.0, 13.953], [-9.344, -2.312, 13.953], [-6.229, -1.541, 13.953], [-3.114, -0.771, 13.953], [-1.186, 6.165, 13.953], [-10.53, 3.853, 13.953], [-7.416, 4.624, 13.953], [-4.301, 5.394, 13.953], [0.0, 0.0, 11.652], [-9.344, -2.312, 11.652], [-6.229, -1.541, 11.652], [-3.114, -0.771, 11.652], [-1.186, 6.165, 11.652], [-10.53, 3.853, 11.652], [-7.416, 4.624, 11.652], [-4.301, 5.394, 11.652], [-0.593, 3.082, 11.652], [-9.937, 0.771, 11.652], [-6.822, 1.541, 11.652], [-3.708, 2.312, 11.652], [-2.447, 4.238, 11.624], [-11.791, 1.927, 11.624], [-8.676, 2.697, 11.624], [-5.562, 3.468, 11.624], [-1.854, 1.156, 11.624], [-11.197, -1.156, 11.624], [-8.083, -0.385, 11.624], [-4.968, 0.385, 11.624], [-3.04, 7.321, 11.624], [-12.384, 5.009, 11.624], [-9.269, 5.78, 11.624], [-6.155, 6.55, 11.624], [-1.854, 1.156, 9.378], [-11.197, -1.156, 9.378], [-8.083, -0.385, 9.378], [-4.968, 0.385, 9.378], [-3.04, 7.321, 9.378], [-12.384, 5.009, 9.378], [-9.269, 5.78, 9.378], [-6.155, 6.55, 9.378], [-2.447, 4.238, 9.378], [-11.791, 1.927, 9.378], [-8.676, 2.697, 9.378], [-5.562, 3.468, 9.378], [-4.301, 5.394, 9.369], [-1.186, 6.165, 9.369], [-10.53, 3.853, 9.369], [-7.415, 4.624, 9.369], [-3.708, 2.312, 9.369], [-0.593, 3.082, 9.369], [-9.937, 0.771, 9.369], [-6.822, 1.541, 9.369], [-3.114, -0.771, 9.369], [0.0, 0.0, 9.369], [-9.344, -2.312, 9.369], [-6.229, -1.541, 9.369], [-3.708, 2.312, 7.214], [-0.593, 3.082, 7.214], [-9.937, 0.771, 7.214], [-6.822, 1.541, 7.214], [-3.114, -0.771, 7.214], [0.0, 0.0, 7.214], [-9.344, -2.312, 7.214], [-6.229, -1.541, 7.214], [-4.301, 5.394, 7.214], [-1.186, 6.165, 7.214], [-10.53, 3.853, 7.214], [-7.416, 4.624, 7.214], [-6.155, 6.55, 7.0], [-3.04, 7.321, 7.0], [-12.384, 5.009, 7.0], [-9.269, 5.78, 7.0], [-5.562, 3.468, 7.0], [-2.447, 4.238, 7.0], [-11.791, 1.927, 7.0], [-8.676, 2.697, 7.0], [-4.968, 0.385, 7.0], [-1.854, 1.156, 7.0], [-11.197, -1.156, 7.0], [-8.083, -0.385, 7.0]]}, "structure_after_dft": {"cell_A": [[-1.78, 9.248, 0.0], [-12.458, -3.083, 0.0], [0.0, 0.0, 27.966]], "symbols": ["As", "As", "As", "As", "As", "As", "As", "As", "As", "As", "As", "As", "As", "As", "As", "As", "As", "As", "As", "As", "As", "As", "Hf", "Hf", "Hf", "Hf", "Hf", "Hf", "Hf", "Hf", "Hf", "Hf", "Hf", "Hf", "N", "N", "N", "N", "N", "N", "N", "N", "N", "N", "N", "N", "Hf", "Hf", "Hf", "Hf", "Hf", "Hf", "Hf", "Hf", "Hf", "Hf", "Hf", "Hf", "N", "N", "N", "N", "N", "N", "N", "N", "N", "N", "N", "N", "Hf", "Hf", "Hf", "Hf", "Hf", "Hf", "Hf", "Hf", "Hf", "Hf", "Hf", "Hf", "N", "N", "N", "N", "N", "N", "N", "N", "N", "N", "N", "N", "Hf", "Hf", "Hf", "Hf", "Hf", "Hf", "Hf", "Hf", "Hf", "Hf", "Hf", "Hf", "N", "N", "N", "N", "N", "N", "N", "N", "N", "N", "N", "N", "Hf", "Hf", "Hf", "Hf", "Hf", "Hf", "Hf", "Hf", "Hf", "Hf", "Hf", "Hf", "N", "N", "N", "N", "N", "N", "N", "N", "N", "N", "N", "N"], "positions_A": [[-13.966, 6.216, 19.025], [-12.236, 7.358, 20.356], [-15.517, 9.247, 19.079], [-13.805, 10.525, 20.293], [-10.406, 6.277, 19.178], [-8.694, 6.712, 20.852], [-12.031, 9.452, 19.016], [-10.192, 10.251, 20.392], [-14.105, 12.373, 18.751], [-11.766, 13.787, 20.84], [-6.895, 6.086, 19.263], [-5.063, 7.103, 20.566], [-8.518, 9.523, 18.752], [-6.801, 10.131, 20.341], [-10.334, 12.467, 19.275], [-8.297, 13.218, 20.453], [-3.354, 6.095, 19.122], [-1.411, 7.237, 20.306], [-5.002, 9.065, 19.078], [-3.268, 10.24, 20.377], [-6.47, 12.214, 19.087], [-4.816, 13.356, 20.485], [-10.532, 3.836, 16.187], [-7.411, 4.642, 16.177], [-4.271, 5.44, 16.204], [-1.17, 6.141, 16.224], [-9.958, 0.724, 16.205], [-6.827, 1.541, 16.228], [-3.739, 2.352, 16.205], [-0.634, 3.061, 16.203], [-9.323, -2.344, 16.173], [-6.228, -1.536, 16.191], [-3.109, -0.727, 16.21], [0.014, 0.007, 16.196], [-11.2, -1.178, 16.21], [-8.103, -0.406, 16.174], [-4.961, 0.402, 16.187], [-1.86, 1.164, 16.22], [-12.376, 5.007, 16.202], [-9.255, 5.772, 16.22], [-6.139, 6.572, 16.211], [-3.023, 7.34, 16.206], [-11.778, 1.888, 16.159], [-8.68, 2.68, 16.187], [-5.593, 3.483, 16.192], [-2.454, 4.25, 16.21], [-12.384, 5.009, 13.956], [-9.269, 5.78, 13.956], [-6.155, 6.55, 13.956], [-3.04, 7.321, 13.956], [-11.791, 1.927, 13.956], [-8.676, 2.697, 13.956], [-5.562, 3.468, 13.956], [-2.447, 4.238, 13.956], [-11.197, -1.156, 13.956], [-8.083, -0.385, 13.956], [-4.968, 0.385, 13.956], [-1.854, 1.156, 13.956], [-0.593, 3.082, 13.971], [-9.937, 0.771, 13.971], [-6.822, 1.541, 13.971], [-3.708, 2.312, 13.971], [0.0, 0.0, 13.971], [-9.344, -2.312, 13.971], [-6.229, -1.541, 13.971], [-3.114, -0.771, 13.971], [-1.186, 6.165, 13.971], [-10.53, 3.853, 13.971], [-7.416, 4.624, 13.971], [-4.301, 5.394, 13.971], [0.0, 0.0, 11.676], [-9.344, -2.312, 11.676], [-6.229, -1.541, 11.676], [-3.114, -0.771, 11.676], [-1.186, 6.165, 11.676], [-10.53, 3.853, 11.676], [-7.416, 4.624, 11.676], [-4.301, 5.394, 11.676], [-0.593, 3.082, 11.676], [-9.937, 0.771, 11.676], [-6.822, 1.541, 11.676], [-3.708, 2.312, 11.676], [-2.447, 4.238, 11.693], [-11.791, 1.927, 11.693], [-8.676, 2.697, 11.693], [-5.562, 3.468, 11.693], [-1.854, 1.156, 11.693], [-11.197, -1.156, 11.693], [-8.083, -0.385, 11.693], [-4.968, 0.385, 11.693], [-3.04, 7.321, 11.693], [-12.384, 5.009, 11.693], [-9.269, 5.78, 11.693], [-6.155, 6.55, 11.693], [-1.854, 1.156, 9.427], [-11.197, -1.156, 9.427], [-8.083, -0.385, 9.427], [-4.968, 0.385, 9.427], [-3.04, 7.321, 9.427], [-12.384, 5.009, 9.427], [-9.269, 5.78, 9.427], [-6.155, 6.55, 9.427], [-2.447, 4.238, 9.427], [-11.791, 1.927, 9.427], [-8.676, 2.697, 9.427], [-5.562, 3.468, 9.427], [-4.301, 5.394, 9.432], [-1.186, 6.165, 9.432], [-10.53, 3.853, 9.432], [-7.415, 4.624, 9.432], [-3.708, 2.312, 9.432], [-0.593, 3.082, 9.432], [-9.937, 0.771, 9.432], [-6.822, 1.541, 9.432], [-3.114, -0.771, 9.432], [0.0, 0.0, 9.432], [-9.344, -2.312, 9.432], [-6.229, -1.541, 9.432], [-3.708, 2.312, 7.277], [-0.593, 3.082, 7.277], [-9.937, 0.771, 7.277], [-6.822, 1.541, 7.277], [-3.114, -0.771, 7.277], [0.0, 0.0, 7.277], [-9.344, -2.312, 7.277], [-6.229, -1.541, 7.277], [-4.301, 5.394, 7.277], [-1.186, 6.165, 7.277], [-10.53, 3.853, 7.277], [-7.416, 4.624, 7.277], [-6.155, 6.55, 7.073], [-3.04, 7.321, 7.073], [-12.384, 5.009, 7.073], [-9.269, 5.78, 7.073], [-5.562, 3.468, 7.073], [-2.447, 4.238, 7.073], [-11.791, 1.927, 7.073], [-8.676, 2.697, 7.073], [-4.968, 0.385, 7.073], [-1.854, 1.156, 7.073], [-11.197, -1.156, 7.073], [-8.083, -0.385, 7.073]]}}], "notes_on_the_results": {"notes": ["in the first cell, the atoms of the sheet's lowest plane lie from 2.54 to 3.16 Å over the contact's top plane, and the barriers are means over places that differ by up to 0.76 eV", "in the second cell, the atoms of the sheet's lowest plane lie from 2.55 to 3.08 Å over the contact's top plane, and the barriers are means over places that differ by up to 0.60 eV", "a bond in the sheet has changed by over 10%, so the barriers only say where the free sheet's edges would lie"]}, "run_times": ["starting structure from the learned potential PET-MAD, 2 runs (118 to 142 atoms): 64 to 76 s each on 16 vCPUs (AMD EPYC, Intel Xeon).", "r²SCAN+rVV10 relaxation in our DFT code, 3 runs (118 to 142 atoms): 282 to 3,463 s each on 60 vCPUs (AMD EPYC).", "r²SCAN+rVV10 single point in our DFT code, 2 runs (118 to 142 atoms): 167 to 487 s each on 60 vCPUs (AMD EPYC, Intel Xeon).", "r²SCAN+rVV10 single points on the whole and its two parts in our DFT code, 2 runs (118 to 142 atoms): 338 to 339 s each on 60 vCPUs (AMD EPYC)."]}